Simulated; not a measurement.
{"formula": "Bi2Se3", "space_group": "R-3m", "property": "a dopant's or impurity's charge states, levels and formation energy", "of": {"defect": "interstitial Na"}, "series": ["Guests between the atoms in Bi2Se3 (R-3m)", "Na between the atoms in different crystals"], "results": {"r²SCAN+rVV10": {"method": {"name": "r²SCAN+rVV10 supercell at one k-point, searched from several starting structures in PBEsol, corrected for its size, and set against HSE06's band edges, with the energies of the states that are stable or nearly so from a larger supercell of 95 atoms at four k-points", "program": "VASP 6.6.1 for the supercells and the alignment of the band edges, and our DFT code for the host's permittivities, gap in HSE06 and competing phases, with our own scripts for the search, the relaxations and the size correction", "known_error": "As it's run here, against 10 measured levels of interstitials (all in Si or Ge), this method was 0.08 eV off on average, or 7% of the gap (18% at worst), where guessing mid-gap is 27% off. Any that it didn't find in the gap (2) count as at its edge. That passed our mark. For impurities of all sorts it missed our pass mark in Ge, since it lacked over a fifth of the levels and it often mistook the change from one guest to another: 29 levels were 24% of the gap off on average, and mostly too high. The tests of the method as it's run here weren't blind: the calculation, and our rules for which values count, were refined after results on those cases had been seen, though nothing was fitted to them. Formation energies were checked only for 8 interstitial 3d metals in Si, and were 0.43 eV (16%) from measured ones on average, and mostly too low.", "formation_energies": "They are VASP's, all raised by 0.02 eV, which is our DFT code's difference from it on single points at a charge of +1, each with its own elements. That is because VASP's PAW files here are lighter."}, "values": {"host_band_gap_in_HSE06_eV": 0.81, "stable_charges": [1, 0], "transition_levels": [{"charges": "+1/0", "rests_on": "a hydrogen-like model with r²SCAN's band mass", "above_valence_band_eV": 0.81, "below_conduction_band_eV": 0.0, "kind": "shallow donor"}], "formation_energy_with_fermi_level_at_valence_band_top_eV": {"+1": -0.16, "0": 0.65}, "formation_energy_with_fermi_level_in_mid_gap_eV": 0.25, "growth_for_these_energies": {"favours_the_defect": "most", "chemical_potentials_from_elements_at_0_K_eV": {"Na": -1.97}, "in_equilibrium_with": ["elemental Bi", "solid NaBiSe₂ from the Materials Project"]}}, "bader_charges": {"method": "Bader's partition of r²SCAN+rVV10's density in our DFT code, on VASP's structures and spins, in units of e. They are usually much smaller than formal charges.", "by_the_cell's_charge": {"+1": {"guest": 0.83, "nearest_neighbours": [{"element": "Bi", "count": 2, "mean_charge": 1.1, "in_the_perfect_crystal": 1.11}, {"element": "Se", "count": 6, "mean_charge": -0.75, "in_the_perfect_crystal": -0.66}]}}}, "second_code": {"method": "Our DFT code repeated the stable states in r²SCAN+rVV10 as single points on VASP's structures and spins, with its own PAW files and its own energies of the elements. It then searched each for a lower electronic state, with the spin free and the atoms held. The structures, the band edges, any change in a larger supercell and any hydrogen-like estimate are taken from the first calculation, so those aren't checked.", "formation_energy_from_the_elements_in_mid_gap": {"VASP_eV": -1.75, "dft_eV": -1.72, "difference_as_percent": 1.3}, "search_by_charge": {"+1": "It found no state more than 0.05 eV lower."}}}, "HSE06": {"method": {"name": "HSE06 supercell at one k-point, with the atoms relaxed from where r²SCAN+rVV10 left them after a search in PBEsol, and corrected for its size, with r²SCAN+rVV10's changes of energy in a larger supercell of 95 atoms at four k-points", "program": "Our DFT code, after the semilocal runs in VASP 6.6.1, with our own scripts for the search, the relaxations and the size correction", "known_error": "As it's run here, against 9 measured levels of interstitials (all in Si or Ge), this method was 0.13 eV off on average, or 12% of the gap (28% at worst), where guessing mid-gap is 26% off. Any that it didn't find in the gap (2) count as at its edge. That missed our pass mark, since it lacked over a fifth of the levels. It gave no value for 1 more. For impurities of all sorts it missed our pass mark in Ge, since it lacked over a fifth of the levels and it often mistook the change from one guest to another: 30 levels were 24% of the gap off on average, and mostly too high. The tests of the method as it's run here weren't blind: the calculation, and our rules for which values count, were refined after results on those cases had been seen, though nothing was fitted to them."}, "values": {"host_band_gap_eV": 0.84, "stable_charges": [1, 0], "transition_levels": [{"charges": "+1/0", "rests_on": "a hydrogen-like model with r²SCAN's band mass", "above_valence_band_eV": 0.84, "below_conduction_band_eV": 0.0, "kind": "shallow donor"}]}}, "DD-RSH-CAM": {"method": {"name": "DD-RSH-CAM supercell at one k-point, with the atoms relaxed from where r²SCAN+rVV10 left them after a search in PBEsol, and corrected for its size, with r²SCAN+rVV10's changes of energy in a larger supercell of 95 atoms at four k-points", "program": "Our DFT code, after the semilocal runs in VASP 6.6.1, with our own scripts for the search, the relaxations and the size correction", "known_error": "As it's run here, against 9 measured levels of interstitials (all in Si or Ge), this method was 0.23 eV off on average, or 20% of the gap (54% at worst), and mostly too high, where guessing mid-gap is 26% off. Any that it didn't find in the gap (2) count as at its edge. That missed our pass mark, since it lacked over a fifth of the levels. It gave no value for 1 more. For impurities of all sorts it missed our pass mark in Ge, since it lacked over a fifth of the levels and it often mistook the change from one guest to another: 30 levels were 23% of the gap off on average, and mostly too high. The tests of the method as it's run here weren't blind: the calculation, and our rules for which values count, were refined after results on those cases had been seen, though nothing was fitted to them."}, "values": {"host_band_gap_eV": 0.75, "stable_charges": [1, 0], "transition_levels": [{"charges": "+1/0", "rests_on": "a hydrogen-like model with r²SCAN's band mass", "above_valence_band_eV": 0.75, "below_conduction_band_eV": 0.0, "kind": "shallow donor"}]}}}, "agreement": "The functionals r²SCAN+rVV10, HSE06 and DD-RSH-CAM agree that this defect can turn positive (a donor level), and that it is stable at a charge of +1 and 0. A level counts here however deep it is, and needn't dope the crystal. The one level that can be compared is (+1/0): r²SCAN+rVV10, HSE06 and DD-RSH-CAM make it shallow by the same hydrogen-like model, and differ by under 1% of the gap. These results aren't independent: the hybrids start from r²SCAN+rVV10's structures and spins, or from each other's, and try no other charge, and r²SCAN+rVV10 takes HSE06's band edges.", "formation_energy_from_the_elements_in_mid_gap": {"about": "The guest comes from its element at 0 K, and any atom that it replaces returns to its own, so no compound limits their chemical potentials. The Fermi level is in the middle of HSE06's gap, and each method has its own lowest charge there. The elements have r²SCAN's structures and magnetic orders in each method, but for weak moments and moves worth under 0.05 eV, and any change that r²SCAN found in a larger supercell is added in each. Unless it's noted otherwise, the r²SCAN and rev-vdW-DF2 values are VASP's, shifted by our DFT code's difference from it on single points in r²SCAN. The HSE06 value comes from the same code and supercells as its levels, with no dispersion forces. The rev-vdW-DF2 value comes from single points in VASP on r²SCAN's structures and spins, at each charge within 0.5 eV of the lowest in r²SCAN. HSE06's and rev-vdW-DF2's formation energies haven't been checked against measurements.", "r²SCAN+rVV10": {"program": "VASP, shifted towards our DFT code", "charge": 1, "energy_eV": -1.72}, "HSE06": {"program": "our DFT code", "charge": 1, "energy_eV": -1.56, "by_charge_with_fermi_level_at_valence_band_top_eV": {"+1": -1.98}}, "rev-vdW-DF2": {"program": "VASP, shifted towards our DFT code", "charge": 1, "energy_eV": -1.42}, "agreement": {"on_the_sign": "they agree", "spread_eV": 0.3, "spread_as_percent_of_the_mean_size": 19}}, "explaining_quantities": {"about": "These are for the first supercell, and the charges that came out stable, except those whose energy is only an estimate. Each functional relaxes from the last one's structure, and stops once it's predicted to gain under 8 meV more (16 in r²SCAN, after its first step), so distances may be a few hundredths of an Å off its own minimum, or still the last one's. One k-point can split bonds that should be equal, by as much as 6% for a soft centre in a narrow gap, and so a splitting of that size doesn't show a real distortion. A guest's move off its site may be false too. Orbitals are Kohn–Sham ones at the supercell's one k-point, which misses the band edges, and count from that functional's own valence-band top with no correction for the cell's charge, so they aren't transition levels. The nearest atoms needn't all be bonded.", "host_band_edges_on_r²SCAN+rVV10's_structure_with_the_mean_potentials_aligned": {"r²SCAN+rVV10": {"valence_band_top_eV": 0.0, "conduction_band_bottom_eV": 0.59}, "HSE06": {"valence_band_top_eV": -0.17, "conduction_band_bottom_eV": 0.64}}, "host_static_permittivity_in_r²SCAN_principal_values": [14.5, 81.7, 81.7], "r²SCAN+rVV10": {"moments_and_shares": "within VASP's atomic spheres", "by_charge": {"+1": {"nearest_atoms_Å": {"Se": [2.83, 2.83, 2.83, 2.83, 2.84, 2.84], "Bi": [3.23, 3.24]}, "largest_move_of_a_host_atom_Å": 0.28, "the_cell's_moment_μB": 0, "highest_filled_orbital": {"eV": -0.31, "percent_on_the_guest": 0}, "lowest_empty_orbital": {"eV": 1.1, "percent_on_the_guest": 0}}}}, "HSE06": {"moments_and_shares": "Hirshfeld's and Voronoi's, in our DFT code", "by_charge": {"+1": {"nearest_atoms_Å": {"Se": [2.85, 2.85, 2.85, 2.85, 2.86, 2.86], "Bi": [3.25, 3.26]}, "largest_move_of_a_host_atom_Å": 0.29, "the_cell's_moment_μB": 0, "highest_filled_orbital": {"eV": -0.31, "percent_on_the_guest": 0}, "lowest_empty_orbital": {"eV": 1.36, "percent_on_the_guest": 1}}}}, "DD-RSH-CAM": {"moments_and_shares": "Hirshfeld's and Voronoi's, in our DFT code", "by_charge": {"+1": {"nearest_atoms_Å": {"Se": [2.84, 2.84, 2.84, 2.85, 2.85, 2.85], "Bi": [3.25, 3.25]}, "largest_move_of_a_host_atom_Å": 0.29, "the_cell's_moment_μB": 0, "highest_filled_orbital": {"eV": -0.33, "percent_on_the_guest": 0}, "lowest_empty_orbital": {"eV": 1.27, "percent_on_the_guest": 1}}}}}, "structure": {"host": {"relaxed_in": "r²SCAN+rVV10", "relaxed_by": "our DFT code", "cell": {"a": 4.145, "c": 29.28}, "sites": [["Bi", "6c", 0, 0, 0.3994], ["Se", "3a", 0, 0, 0], ["Se", "6c", 0, 0, 0.2143]], "starting_structure": "a measured one from the Crystallography Open Database"}, "defect_in_r²SCAN+rVV10": {"supercell_vectors_Å": [[-10.362, 3.589, 0.0], [-4.145, -4.786, -9.76], [-6.217, -5.982, 9.76]], "the_16_nearest_atoms_from_the_guest_by_charge_Å": {"+1": [["Se", -2.08, -1.18, -1.52], ["Se", 0.02, -2.4, 1.5], ["Se", -0.01, 2.41, -1.49], ["Se", 2.08, 1.18, 1.52], ["Se", -2.07, 1.19, 1.53], ["Se", 2.07, -1.19, -1.52], ["Bi", -0.01, 0.0, -3.23], ["Bi", 0.01, 0.0, 3.24], ["Se", 0.03, -4.78, -1.38], ["Se", -4.14, -2.38, 1.37], ["Se", -0.02, 4.78, 1.38], ["Se", 4.15, 2.39, -1.36], ["Se", -4.15, 2.43, -1.39], ["Se", 4.16, -2.43, 1.39], ["Bi", -2.1, -3.58, 2.93], ["Bi", 2.1, 3.58, -2.93]]}}}, "notes": {"on all the methods": ["Charges from +1 to −1 were calculated, in a supercell of 50 atoms whose images lie 11.0 Å apart. There, at one mean-value k-point, away from Γ, VASP relaxed 35 defect structures with PBEsol, and then, with r²SCAN+rVV10, the best at each charge that the defect held. A relaxation stops, often at its first step in the second functional, once it is predicted to gain under 4 meV more in the first or 8 meV in the second (16 after its first step), and that gain is counted. One that runs out of steps may have up to 50 meV left. The size correction (after Kumagai and Oba) uses a static permittivity of 15 to 82 by axis. Of the structures in PBEsol, 24 began from random places, at a charge of +1. An earlier best structure at each such charge was also relaxed further in PBEsol, towards a tolerance of 0.2 meV. Where PBEsol left other forms near the best there, the lowest few were relaxed in r²SCAN+rVV10 too. That stage found no clearly lower state that is counted.", "Only its likeliest places and some random ones were calculated, so a lower one may have been missed.", "A guest that takes a host atom's site, and leaves that atom between the others, can count as this defect too, but the search often misses such forms. The values aren't compared with those of the two as separate defects, which may cost less.", "Only the nearest neighbours are listed, so longer bonds may be left out.", "Every value leaves out spin–orbit coupling, which in r²SCAN+rVV10 narrows the host's gap by 0.55 eV (91%).", "The host was relaxed with its symmetry kept. On a coarser k-mesh that both codes took, VASP's gap with the supercell's PAW files differs from our DFT code's in HSE06 by +0.001 eV (+0.1%), and in DD-RSH-CAM by +0.022 eV (+3.0%).", "DD-RSH-CAM's share of exact exchange comes from the electronic permittivity in r²SCAN, and wasn't made self-consistent. Fitted to the screening in the random-phase approximation on r²SCAN's bands, its inverse range is 1.19 Å⁻¹.", "Spin–orbit coupling closes the host's gap in r²SCAN, or nearly does, and may invert its bands, so that gap's change may understate how far the edges move.", "The search can still miss a lower structure. In 91 settled defects of a random sample, twelve further random starting structures at each charge that they held lowered the least energy at some Fermi level by over 0.1 eV in 11, in r²SCAN's first supercell. The median of those falls was 0.4 eV (17% of the gap), and the largest 1.9 eV. Counting unstable charges too, 27 of 424 states fell by over 0.1 eV. This record's search had one more round than was tested there, and how often that still misses a structure wasn't measured.", "To scale any error here, 0.1 eV is 12% of this crystal's gap in HSE06. The tests and other runs of ours that the methods' notes cite mostly used earlier builds of the programs."], "on r²SCAN+rVV10": ["Aligned by the mean electrostatic potential, HSE06's valence-band top lies 0.17 eV below r²SCAN+rVV10's, and its conduction-band bottom 0.05 eV above r²SCAN+rVV10's, whose gap is 0.59 eV with the supercell's settings. Unless it is said below, a deep level stays put while those edges move, so its depth changes by that edge's shift.", "With r²SCAN+rVV10, VASP also relaxed the states that are stable or nearly so in a larger supercell, of 95 atoms whose images lie 14.3 Å apart, and corrected them likewise. That changed their energies by 0.00 eV at +1. In that cell they and the perfect crystal were last relaxed with four k-points in place of one, which by itself changed their energies by up to 0.02 eV. The results include those changes, while the structures are the first cell's. Any other charge takes the change of the nearest one that was repeated. Counting from the valence-band top, the first cell alone gave (+1/0) shallow, under 0.01 eV from the conduction-band bottom by a hydrogen-like model.", "The level (+1/0) is shallow: no deeper state of its electron was found by a search that began in PBEsol, and a hydrogen-like model with a calculated band mass of 0.17 free-electron masses binds it by under 0.01 eV.", "At a charge of +1, it has 6 Se at 2.83 Å and 2 Bi at 3.24 Å.", "From its element at 0 K, whatever else that would form, it costs 1.97 eV less.", "With the Fermi level less than 0.16 eV above the valence-band top its energy is below zero, so it would form until it had pushed the Fermi level back.", "The chemical potentials rest on energies at 0 K in r²SCAN+rVV10, by our DFT code, of the elements, the host and any competing phases, each relaxed within its symmetry and searched for lower magnetic states in small cells. Those phases were picked from lists of known and predicted crystals by earlier calculations and learned potentials' estimates, so one may have been missed. Unmeasured cells that seem to be only the host with a little of the guest weren't counted.", "The potentials depend on a compound of which our lists have no measured structure. If it isn't really so stable, the defect would usually cost less."], "on HSE06": ["Our DFT code then relaxed the perfect cell and two of the defect's structures in HSE06, on the same lattice but without dispersion forces. The perfect cell's atoms moved by up to 0.03 Å, which gained 0.04 eV, and the defect's structures were given the same moves beforehand. The valence-band top and the gap of 0.84 eV are HSE06's by our DFT code for the crystal's own cell, whose atoms were relaxed likewise, but on a k-mesh and with its symmetry kept. That widened the gap by 0.03 eV.", "At each structure's end our DFT code searched for a lower electronic state, with the net spin free. The atoms were held in that search, so it can miss a state that is lower only once they have moved. For the states that count it found none more than 0.03 eV lower.", "With r²SCAN+rVV10, VASP also relaxed the states that are stable or nearly so in a larger supercell, of 95 atoms whose images lie 14.3 Å apart, and corrected them likewise. That changed their energies by 0.00 eV at +1. In that cell they and the perfect crystal were last relaxed with four k-points in place of one, which by itself changed their energies by up to 0.02 eV. HSE06 wasn't run in that cell, and its energies at those charges are given the same changes. Any other charge takes the change of the nearest one that was repeated.", "As the Fermi level rises through the gap, the defect's charge goes from +1 to 0. (+1/0) is shallow: no deeper state of its electron was found, and a hydrogen-like model with a calculated band mass of 0.17 free-electron masses binds it by under 0.01 eV. No negative state was found to be stable in the gap.", "Counting from the valence-band top, the study from r²SCAN+rVV10's energies, in HSE06's gap of 0.81 eV on r²SCAN's structure, has (+1/0) shallow, under 0.01 eV from the conduction-band bottom by a hydrogen-like model.", "At a charge of +1, it has 6 Se at 2.85 Å and 2 Bi at 3.26 Å.", "In HSE06 some of the charge is in a band at a charge of 0, so that state is left out.", "The defect's own relaxation in HSE06 gained 0.01 eV at +1.", "These further numbers aren't settled. A state at a charge of 0 isn't counted, since some of the charge is in a band. If it is counted, then by HSE06's own states, at +1 and 0, (+1/0) lies 0.40 eV inside the conduction band. The energy of so spread an electron depends on the cell. At its one k-point, the perfect crystal's lowest empty level lies 0.55 eV above the conduction-band bottom, and the electron gains up to 0.09 eV by exchange with itself.", "A shallow level's depth isn't the hybrid's own, since the model takes the mass and permittivity that the study in r²SCAN used."], "on DD-RSH-CAM": ["Our DFT code then relaxed the perfect cell and two of the defect's structures in DD-RSH-CAM, on the same lattice but without dispersion forces. The perfect cell's atoms moved by up to 0.01 Å, which gained 0.01 eV, and the defect's structures were given the same moves beforehand. The valence-band top and the gap of 0.75 eV are DD-RSH-CAM's by our DFT code for the crystal's own cell, whose atoms were relaxed likewise, but on a k-mesh and with its symmetry kept. That widened the gap by 0.02 eV. DD-RSH-CAM's share of exact exchange falls from 100% at short range to 6% at long range, which is the inverse of the crystal's electronic permittivity, and is half way between at 0.4 Å.", "At each structure's end our DFT code searched for a lower electronic state, with the net spin free. The atoms were held in that search, so it can miss a state that is lower only once they have moved. For the states that count it found none more than 0.03 eV lower.", "With r²SCAN+rVV10, VASP also relaxed the states that are stable or nearly so in a larger supercell, of 95 atoms whose images lie 14.3 Å apart, and corrected them likewise. That changed their energies by 0.00 eV at +1. In that cell they and the perfect crystal were last relaxed with four k-points in place of one, which by itself changed their energies by up to 0.02 eV. DD-RSH-CAM wasn't run in that cell, and its energies at those charges are given the same changes. Any other charge takes the change of the nearest one that was repeated.", "As the Fermi level rises through the gap, the defect's charge goes from +1 to 0. (+1/0) is shallow: no deeper state of its electron was found, and a hydrogen-like model with a calculated band mass of 0.17 free-electron masses binds it by under 0.01 eV. No negative state was found to be stable in the gap.", "Counting from the valence-band top, the study from r²SCAN+rVV10's energies, in HSE06's gap of 0.8 eV, has (+1/0) shallow, under 0.01 eV from the conduction-band bottom by a hydrogen-like model.", "At a charge of +1, it has 6 Se at 2.85 Å and 2 Bi at 3.25 Å.", "In DD-RSH-CAM some of the charge is in a band at a charge of 0, so that state is left out.", "The defect's own relaxation in DD-RSH-CAM gained 0.01 eV at +1.", "These further numbers aren't settled. A state at a charge of 0 isn't counted, since some of the charge is in a band. If it is counted, then by DD-RSH-CAM's own states, at +1 and 0, (+1/0) lies 0.38 eV inside the conduction band. The energy of so spread an electron depends on the cell. At its one k-point, the perfect crystal's lowest empty level lies 0.55 eV above the conduction-band bottom, and the electron gains up to 0.11 eV by exchange with itself.", "A shallow level's depth isn't the hybrid's own, since the model takes the mass and permittivity that the study in r²SCAN used."]}, "run_times": ["HSE06 single point, with a search for lower states, in our DFT code (50 atoms): 296 s on 8 vCPUs (Intel Xeon).", "HSE06 relaxation, with a search for lower states, in our DFT code, 3 runs (50 to 51 atoms): 281 to 824 s each on 8 vCPUs (Intel Xeon).", "HSE06 band edges of the host in our DFT code (5 atoms): 5 s on 16 vCPUs (AMD EPYC).", "HSE06 relaxation of the host's own cell in our DFT code (5 atoms): 45 s on 8 vCPUs (Intel Xeon).", "HSE06 band edges of the host in our DFT code (5 atoms): 14 s on 8 vCPUs (AMD EPYC).", "DD-RSH-CAM single point, with a search for lower states, in our DFT code (50 atoms): 1,122 s on 8 vCPUs (Intel Xeon).", "DD-RSH-CAM relaxation, with a search for lower states, in our DFT code, 3 runs (50 to 51 atoms): 304 to 818 s each on 8 vCPUs (AMD EPYC, Intel Xeon).", "DD-RSH-CAM band edges of the host in our DFT code, 2 runs (5 atoms): 8 to 17 s each on 16 vCPUs (AMD EPYC, Intel Xeon).", "DD-RSH-CAM relaxation of the host's own cell in our DFT code (5 atoms): 32 s on 8 vCPUs (AMD EPYC).", "HSE06 single point of a reference in our DFT code (1 atoms): 14 s on 8 vCPUs (AMD EPYC).", "r²SCAN+rVV10 single point, with a search for lower states, in our DFT code, 2 runs (50 to 51 atoms): 146 to 200 s each on 8 vCPUs (Intel Xeon).", "r²SCAN+rVV10 single point of a reference in our DFT code (1 atoms): 5 s on 8 vCPUs (Intel Xeon)."]}